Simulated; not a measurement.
{"formula": "Sc6MgAl3", "space_group": "P2_1/m", "property": "Bader charges", "method": {"name": "r²SCAN, with Bader's analysis of the density", "program": "our DFT code", "known_error": "In our tests on over 100 crystals, our DFT code's and VASP's mean charges of an element differed by 0.01 e in the median, and by about 0.3 e at most, in perchlorates, where our DFT code's match a calculation with all the electrons."}, "notes": ["Sites are numbered by element in the order of the structure's list, and are given only where an element's atoms differ by 0.05 e or more.", "A Bader charge is not an oxidation state: in a salt it's usually smaller, and in an alloy it also counts how the atoms share the space.", "Our own script averages the atoms' charges, and gives any maximum of the density on a bond between two like atoms of a non-metal or metalloid to those atoms.", "Electrons between the atoms, as in an electride, count as an atom's unless the density has a maximum there."], "caution": "Some of these results are doubtful; see the notes after them.", "structure": {"cell": {"a": 8.494, "b": 4.914, "c": 10.715, "beta": 109.15}, "sites": [["Sc", "2e", 0.0441, 0.25, 0.4204], ["Sc", "2e", 0.2309, 0.25, 0.0048], ["Sc", "2e", 0.361, 0.25, 0.3295], ["Sc", "2e", 0.4084, 0.25, 0.6198], ["Sc", "2e", 0.6682, 0.25, 0.2192], ["Sc", "2e", 0.843, 0.25, 0.8244], ["Mg", "2e", 0.54, 0.25, 0.9131], ["Al", "2e", 0.1226, 0.25, 0.7173], ["Al", "2e", 0.7273, 0.25, 0.5277], ["Al", "2e", 0.9603, 0.25, 0.1256]], "relaxed_in": "r²SCAN", "starting_structure": "a calculated one from the Alexandria database"}, "values": {"mean_charges_e": {"Sc": 1.07, "Mg": null, "Al": -2.01}, "charges_of_unlike_sites_e": {"Sc1": 1.25, "Sc2": 1.15, "Sc3": 0.96, "Sc4": 0.82, "Sc5": 1.12, "Sc6": 1.13, "Al1": -1.86, "Al2": -2.26, "Al3": -1.9}, "mean_basin_volumes_Å3": {"Sc": 15.2, "Mg": 20.4, "Al": 32.6}, "electrons_outside_the_atoms_per_formula_unit": null}, "ground_state": {"method": "r²SCAN", "program": "our DFT code", "energy_above_hull_meV_per_atom": 52, "magnetic_order": "antiferromagnetic", "kind_of_order_is_decided_in_this_method": false}, "notes_on_the_results": {"notes": ["The density has maxima away from the nuclei, whose 0.24 electrons per formula unit belong to no atom.", "Some are so faint that a small change of the density could remove them. Mg has −0.16 e with them and about −0.40 without, so its charge is not settled.", "The remaining notes are on the crystal's structure and ground state.", "The magnetic order is undecided, since the lowest states are too close to rank with confidence. DFT often gives a metal weak moments that the real one lacks, so this one's may not be real."]}, "run_times": {"this_property": ["Our DFT code, r²SCAN single point with Bader charges (40 atoms, 100 k-points, spin-polarised): 6.0 min on 16 vCPUs (Intel Xeon)."]}}